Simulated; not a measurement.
{"formula": "Tl2SnCl2F4", "space_group": "C2/m", "property": "Bader charges", "method": {"name": "r²SCAN+rVV10, with Bader's analysis of the density", "program": "our DFT code", "known_error": "In our tests on over 100 crystals, our DFT code's and VASP's mean charges of an element differed by 0.01 e in the median, and by about 0.3 e at most, in perchlorates, where our DFT code's match a calculation with all the electrons."}, "notes": ["A Bader charge is not an oxidation state: in a salt it's usually smaller, and in an alloy it also counts how the atoms share the space.", "Our own script averages the atoms' charges, and gives any maximum of the density on a bond between two like atoms of a non-metal or metalloid to those atoms.", "The values leave out spin–orbit coupling.", "The remaining notes are on the crystal's structure and ground state.", "Without spin–orbit coupling, the gap in r²SCAN+rVV10 of a halide of Tl or Pb is typically about 10% too narrow."], "caution": "The crystal's structure or ground state is in some doubt; see the notes after the results.", "structure": {"cell": {"a": 11.505, "b": 6.226, "c": 5.121, "beta": 94.12}, "sites": [["Tl", "4i", 0.3613, 0, 0.3286], ["Sn", "2a", 0, 0, 0], ["Cl", "4i", 0.1866, 0, 0.8038], ["F", "8j", 0.0592, 0.2308, 0.2398]], "relaxed_in": "r²SCAN+rVV10", "starting_structure": "a calculated one from the Alexandria database"}, "values": {"mean_charges_e": {"Tl": 0.85, "Sn": 2.62, "Cl": -0.63, "F": -0.77}, "mean_basin_volumes_Å3": {"Tl": 28.0, "Sn": 10.2, "Cl": 27.5, "F": 15.4}}, "ground_state": {"method": "r²SCAN+rVV10", "program": "our DFT code", "energy_above_hull_meV_per_atom": 29, "magnetic_order": "none"}, "notes_on_the_results": {"notes": ["The remaining notes are on the crystal's structure and ground state.", "The crystal's strongest bonds, judged by their lengths, formed layers before its relaxation, and now form a three-dimensional network."]}, "run_times": {"this_property": ["Our DFT code, r²SCAN+rVV10 single point with Bader charges (9 atoms, 243 k-points): 6 s on 16 vCPUs (Intel Xeon)."]}}